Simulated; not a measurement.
{"layers_of": "SiF", "formula": "SiF", "series": "Only the coverage changes.", "face": "Mo₃Si(110)", "about": "Part of a network of reactions for the thermal atomic layer deposition of Mo3Si on itself. The slab was cut from the crystal at rev-vdW-DF2's lattice (a = 4.891 Å), and is 6.7 Å thick, with its lowest 44% of atoms held and Si outermost. In rev-vdW-DF2 it had the lowest surface energy of 15 endings of 5 low-index faces that aren't polar, each in its smallest cell, at chemical potentials midway between those of the film's equilibria with its two neighbouring solids. In rev-vdW-DF2's tests of this slab with Cl, CO and an adatom, a finer k-mesh than the energies' moved an energy of adsorption by up to 0.008 eV (0.5%), a wider cell (where the site was the same) by 0.005 eV (0.3%), and more held layers by 0.05 eV (3.1%), where the percentages are of those energies' mean size.", "method": "Plane-wave PAW DFT in our DFT code. rev-vdW-DF2 made the structures and vibrations, from starts that learned potentials proposed, and r²SCAN+rVV10, optB88-vdW and RPBE are single points on those structures. optB88-vdW is close kin to rev-vdW-DF2, so their agreement shows little. RPBE has no dispersion, so it binds large fragments too weakly, to the slab and to each other. A star marks what is adsorbed. Energies are electronic, with no zero-point energy unless they say so. PET-MAD ran with D3 dispersion. The slab is Mo48Si24, with its lowest 32 atoms held, in a cell of 1.35 nm² by 25 Å, with a dipole correction. Its k-mesh is 2×2 shifted for structures and 3×3 shifted for energies, which are extrapolated from a Gaussian smearing of 0.2 eV. Each energy had a search for lower electronic states. rev-vdW-DF2's also tested for a magnet, and the other methods have spin only where it found one. Each layer is the lowest that was found with every copy whole and touching the slab, and with no atom of the slab over about 1.8 Å from its site. It has to repeat with the cell, so an order that doesn't fit is missed. Copies may not come within bonding distance, of about 1.25 single bonds, except by metal, Si or B atoms, or as bare P. Nothing here tests a layer against breaking up, or against a compound of the film.", "known_errors": ["Against 9 binding energies of H, O and small molecules on Ru, Rh and Ir, derived from measurements, the mean absolute error was 0.33 eV (29% of the mean size) in rev-vdW-DF2, 0.49 (43%) in r²SCAN+rVV10, 0.33 (29%) in optB88-vdW and 0.29 (25%) in RPBE. In rev-vdW-DF2, all of them were too strong. RPBE's error is mostly that of NH₃ and two alkanes, which it binds too weakly or not at all. In rev-vdW-DF2, 7 differences between them of over 0.2 eV (0.61 on average) were 25% off, and 100% had the right sign. So rev-vdW-DF2 missed our pass mark (0.2 eV and 25%, with differences under 50% off and 85% right in sign). Trends between faces are barely tested. No measured case had a halogen, a precursor or a large ligand, or was on Mo or a compound.", "Against the 7 densest layers seen in vacuum on Ru and Rh, the mean absolute error was 0.10 of a layer (17% of the mean size) in rev-vdW-DF2, 0.14 (23%) in r²SCAN+rVV10, 0.10 (17%) in optB88-vdW and 0.08 (14%) in RPBE. Ours end where one more molecule binds by under 30 kT, partly at assumed temperatures, and Cl's and Br's were 56% and 31% too dense in rev-vdW-DF2, though slow sticking may limit the measured ones. Against 2 measured falls of binding with coverage on Ru, the mean absolute error was 0.18 eV (41% of the mean size) in rev-vdW-DF2, 0.15 (34%) in r²SCAN+rVV10, 0.18 (40%) in optB88-vdW and 0.07 (16%) in RPBE. So rev-vdW-DF2 met our pass mark (20% in the layers, and 0.2 eV and 50% in the falls). No measured case was of a large ligand, or on Mo or a compound.", "For 42 random fragments and faces, a search twice as long from another seed differed by 0.010 eV a copy on average over 216 counts (4% of their mean change with coverage), and 0.24 at worst, where no atom of the slab had moved by over 0.8 Å. Where one had, it was 0.037 eV a copy on average over 69 counts (11% of their mean change with coverage), and 0.23 at worst.", "In 54 random cases with no spin in the narrower cells, VASP's r²SCAN+rVV10 gave the changes in a copy's mean energy with coverage within 0.011 eV of this program's on average (2.4% of their mean size), and 0.05 eV at worst."], "search": "At each count the learned potential PET-MAD began 64 to 96 relaxations, of ordered and random arrangements and of changes to the lowest. Another learned potential also ranked the lowest, with short anneals. DFT relaxed up to 4 of each count, and a lower one may exist.", "reaction": "HF(g) + SiH4(g) → SiF* + 2.5 H2(g)", "how_to_read": "A further copy's energy is the mean for those added since the row before. Structures have z from the clean slab's highest atom. Only the last listed copy vibrates, with everything else still, and it needn't be a typical one.", "clean_face_in_rev-vdW-DF2": {"sides_Å": [[11.98, 0.0], [-3.99, 11.3]], "repeats_of_its_smallest_cell": 4, "work_function_eV": 4.7, "highest_atoms_Å": "Mo 9.42 0.62 -2.37; Mo 5.43 3.44 -2.37; Mo -2.56 9.09 -2.37; Mo 1.44 6.27 -2.37; Mo 6.55 0.79 -2.37; Mo 2.56 3.61 -2.37; Mo 6.55 9.26 -2.37; Mo -1.44 6.44 -2.37; Mo 3.99 7.77 -1.53; Mo 0.00 10.59 -1.53; Mo 7.99 4.94 -1.53; Mo 0.00 2.12 -1.53; Mo 2.00 9.18 -1.52; Mo 2.00 0.71 -1.53; Mo 5.99 6.35 -1.53; Mo 9.98 3.53 -1.53; Mo 4.45 10.52 -0.58; Mo 4.45 2.05 -0.58; Mo 8.44 7.70 -0.58; Mo 0.45 4.88 -0.58; Mo 7.53 2.18 -0.58; Mo 3.54 5.01 -0.58; Mo 7.53 10.66 -0.58; Mo -0.45 7.83 -0.58; Si 6.04 0.06 0.00; Si 2.04 2.89 0.00; Si 6.04 8.54 0.00; Si -1.95 5.71 0.00; Si 1.95 7.00 0.00; Si -2.04 9.82 0.00; Si 5.94 4.17 0.00; Si 9.94 1.35 0.00"}, "layers": [{"copies": 1, "per_nm²": 0.7, "each_further_copy_eV": {"rev-vdW-DF2": -1.69, "r²SCAN+rVV10": -1.74, "optB88-vdW": -1.63, "RPBE": -1.29, "range": "0.45 eV, 28% of their mean size (0.11 eV without RPBE)", "signs": "agree"}, "in_rev-vdW-DF2": {"copies_by_their_bonds": {"Si to 2 Mo and 2 Si": 1}, "bonds_to_the_slab_Å": {"Si–Mo": "2.49", "Si–Si": "2.49"}, "mean_bader_charge_e": -0.19, "work_function_eV": 4.97, "largest_move_of_a_slab_atom_Å": 0.11, "the_last_copy's_wavenumbers_cm-1": "95 107 211 226 256 851", "structure_Å": "F 3.99 3.53 2.95; Si 3.99 3.53 1.34"}}, {"copies": 4, "per_nm²": 3.0, "each_further_copy_eV": {"rev-vdW-DF2": -1.82, "r²SCAN+rVV10": -1.91, "optB88-vdW": -1.74, "RPBE": -1.41, "range": "0.50 eV, 29% of their mean size (0.17 eV without RPBE)", "signs": "agree"}, "mean_of_all_copies_eV": {"rev-vdW-DF2": -1.79, "r²SCAN+rVV10": -1.86, "optB88-vdW": -1.71, "RPBE": -1.38}, "in_rev-vdW-DF2": {"copies_by_their_bonds": {"Si to 2 Mo and 2 Si": 4}, "bonds_to_the_slab_Å": {"Si–Mo": "2.44 to 2.59", "Si–Si": "2.51 to 2.57"}, "to_the_nearest_other_copy_Å": "2.64", "contacts_of_bonding_length_between_copies": {"Si–Si": 2}, "mean_bader_charge_e": -0.14, "work_function_eV": 5.48, "largest_move_of_a_slab_atom_Å": 0.18, "the_last_copy's_wavenumbers_cm-1": "96 128 187 231 275 852", "structure_Å": "F 6.17 10.31 3.00; Si 6.12 10.58 1.41; F 0.34 6.30 2.99; Si 0.05 6.27 1.40; F 7.65 0.75 2.99; Si 7.93 0.79 1.40; F -2.18 8.05 3.00; Si -2.12 7.77 1.41"}}, {"copies": 8, "per_nm²": 5.9, "each_further_copy_eV": {"rev-vdW-DF2": -1.53, "r²SCAN+rVV10": -1.58, "optB88-vdW": -1.46, "RPBE": -1.05, "range": "0.53 eV, 38% of their mean size (0.12 eV without RPBE)", "signs": "agree"}, "mean_of_all_copies_eV": {"rev-vdW-DF2": -1.66, "r²SCAN+rVV10": -1.72, "optB88-vdW": -1.59, "RPBE": -1.21}, "in_rev-vdW-DF2": {"copies_by_their_bonds": {"Si to 2 Mo and 2 Si": 7, "Si to 3 Mo and 1 Si": 1}, "bonds_to_the_slab_Å": {"Si–Mo": "2.42 to 3.11", "Si–Si": "2.45 to 2.85"}, "to_the_nearest_other_copy_Å": "2.32 to 2.71", "contacts_of_bonding_length_between_copies": {"Si–Si": 5}, "mean_bader_charge_e": -0.07, "work_function_eV": 5.9, "largest_move_of_a_slab_atom_Å": 0.41, "the_last_copy_is_bonded": "Si to 3 Mo and 1 Si", "the_last_copy's_wavenumbers_cm-1": "95 143 191 215 319 790", "structure_Å": "F 6.18 10.30 2.98; Si 6.12 10.52 1.39; F 7.68 0.72 3.00; Si 7.86 0.72 1.41; F 2.32 5.62 3.00; Si 2.30 4.76 1.63; F -0.13 6.46 3.13; Si -0.08 6.45 1.52; F 4.92 3.22 2.98; Si 4.04 3.24 1.62; F -2.37 8.21 2.97; Si -2.23 7.87 1.41; F -0.31 2.79 2.71; Si -0.96 3.31 1.30; F 7.92 4.48 2.44; Si 8.65 3.79 1.17"}}, {"copies": 12, "per_nm²": 8.9, "each_further_copy_eV": {"rev-vdW-DF2": -1.38, "r²SCAN+rVV10": -1.4, "optB88-vdW": -1.29, "RPBE": -0.8, "range": "0.60 eV, 49% of their mean size (0.11 eV without RPBE)", "signs": "agree"}, "mean_of_all_copies_eV": {"rev-vdW-DF2": -1.57, "r²SCAN+rVV10": -1.61, "optB88-vdW": -1.49, "RPBE": -1.08}, "in_rev-vdW-DF2": {"copies_by_their_bonds": {"Si to 2 Mo and 2 Si": 6, "Si to 3 Mo and 2 Si": 2, "Si to 3 Mo and 1 Si": 1, "Si to 2 Mo and 1 Si": 1, "Si to 3 Mo and 3 Si": 1, "Si to 1 Mo and 2 Si": 1}, "bonds_to_the_slab_Å": {"Si–Mo": "2.40 to 3.17", "Si–Si": "2.44 to 2.91"}, "to_the_nearest_other_copy_Å": "2.32 to 2.42", "contacts_of_bonding_length_between_copies": {"Si–Si": 6}, "mean_bader_charge_e": -0.03, "work_function_eV": 6.32, "largest_move_of_a_slab_atom_Å": 0.44, "the_last_copy_is_bonded": "Si to 1 Mo and 2 Si", "the_last_copy's_wavenumbers_cm-1": "86 137 187 238 297 808", "structure_Å": "F 7.28 0.60 2.94; Si 8.17 0.76 1.60; F 4.94 3.35 2.95; Si 3.98 3.28 1.65; F 6.35 9.89 2.96; Si 6.10 10.74 1.61; F -2.49 8.30 2.97; Si -2.28 7.72 1.49; F 0.13 10.09 2.54; Si 0.83 9.53 1.20; F 3.84 8.49 2.54; Si 3.15 8.98 1.17; F 2.38 5.82 2.93; Si 2.30 4.87 1.63; F -0.14 6.31 3.19; Si -0.39 6.29 1.61; F 6.15 6.61 2.30; Si 7.07 6.12 1.06; F -0.73 3.34 2.89; Si -0.29 2.97 1.37; F 1.72 0.40 2.38; Si 0.81 0.86 1.12; F 8.20 3.58 2.99; Si 8.07 3.95 1.42"}}, {"copies": 16, "per_nm²": 11.8, "each_further_copy_eV": {"rev-vdW-DF2": -0.84, "r²SCAN+rVV10": -0.88, "optB88-vdW": -0.83, "RPBE": -0.14, "range": "0.74 eV, 110% of their mean size (0.05 eV without RPBE)", "signs": "agree"}, "mean_of_all_copies_eV": {"rev-vdW-DF2": -1.39, "r²SCAN+rVV10": -1.43, "optB88-vdW": -1.32, "RPBE": -0.84}, "in_rev-vdW-DF2": {"copies_by_their_bonds": {"Si to 1 Mo and 1 Si": 6, "Si to 2 Mo and 2 Si": 4, "Si to 3 Mo and 2 Si": 2, "Si to 1 Si": 2, "Si to 2 Mo and 1 Si": 2}, "bonds_to_the_slab_Å": {"Si–Mo": "2.48 to 3.02", "Si–Si": "2.46 to 2.92"}, "to_the_nearest_other_copy_Å": "2.33 to 2.39", "contacts_of_bonding_length_between_copies": {"Si–Si": 16}, "mean_bader_charge_e": -0.01, "work_function_eV": 6.51, "largest_move_of_a_slab_atom_Å": 0.33, "the_last_copy_is_bonded": "Si to 1 Mo and 1 Si", "the_last_copy's_wavenumbers_cm-1": "131 147 177 263 339 773", "structure_Å": "F 1.67 9.25 2.36; Si 0.65 9.60 1.12; F 2.91 3.51 2.84; Si 4.02 3.84 1.70; F 0.13 3.63 3.07; Si 0.09 3.20 1.51; F 7.15 9.07 2.87; Si 8.06 9.23 1.54; F 6.34 4.16 4.25; Si 6.11 3.69 2.74; F 8.83 0.81 2.87; Si 7.91 0.65 1.54; F 1.08 6.37 2.84; Si -0.03 6.05 1.70; F 9.63 5.73 4.25; Si 9.87 6.20 2.74; F 4.37 9.39 3.09; Si 4.15 9.00 1.55; F 6.59 6.39 2.35; Si 7.88 6.13 1.34; F 9.38 3.49 2.35; Si 8.10 3.75 1.34; F 3.86 6.26 3.07; Si 3.90 6.68 1.51; F -0.94 9.18 3.32; Si -1.75 8.46 2.10; F -0.37 0.49 3.09; Si -0.16 0.89 1.55; F 2.33 0.63 2.36; Si 3.34 0.29 1.12; F 4.93 0.71 3.32; Si 5.75 1.43 2.10"}}, {"copies": 17, "per_nm²": 12.6, "each_further_copy_eV": {"rev-vdW-DF2": 0.29, "r²SCAN+rVV10": 0.22, "optB88-vdW": 0.43, "RPBE": 1.04, "range": "0.82 eV, 166% of their mean size (0.21 eV without RPBE)", "signs": "agree"}, "mean_of_all_copies_eV": {"rev-vdW-DF2": -1.29, "r²SCAN+rVV10": -1.33, "optB88-vdW": -1.22, "RPBE": -0.73}, "in_rev-vdW-DF2": {"copies_by_their_bonds": {"Si to 1 Mo and 1 Si": 6, "Si to 2 Mo and 2 Si": 3, "Si to 3 Mo and 2 Si": 2, "Si to 1 Mo and 2 Si": 2, "Si to 2 Mo and 1 Si": 2, "no bond to the slab": 2}, "bonds_to_the_slab_Å": {"Si–Mo": "2.40 to 2.78", "Si–Si": "2.41 to 2.87"}, "to_the_nearest_other_copy_Å": "1.93 to 2.46", "contacts_of_bonding_length_between_copies": {"F–Si": 2, "Si–Si": 24}, "mean_bader_charge_e": -0.02, "work_function_eV": 6.45, "largest_move_of_a_slab_atom_Å": 0.38, "the_last_copy_is_bonded": "Si to 2 Mo and 2 Si", "the_last_copy's_wavenumbers_cm-1": "160 217 259 274 337 927", "structure_Å": "F 1.78 9.25 2.19; Si 0.68 9.63 0.87; F 2.91 3.47 2.79; Si 4.05 3.81 1.68; F 0.08 3.73 3.05; Si 0.04 3.26 1.49; F 7.71 8.83 3.09; Si 8.28 8.98 1.58; F 6.03 3.85 4.47; Si 6.05 3.57 2.89; F 8.26 1.05 3.09; Si 7.69 0.90 1.58; F 1.09 6.41 2.78; Si -0.06 6.07 1.68; F -2.03 6.03 4.47; Si -2.06 6.32 2.90; F 3.94 9.17 3.20; Si 3.60 8.91 1.65; F 6.64 6.39 2.59; Si 7.95 6.12 1.60; F 9.34 3.49 2.59; Si 8.03 3.76 1.60; F 3.91 6.15 3.05; Si 3.96 6.62 1.49; F -0.66 9.22 3.26; Si -1.40 8.46 2.02; F 12.04 0.71 3.20; Si 12.38 0.97 1.65; F 2.22 0.64 2.19; Si 3.32 0.25 0.87; F 4.65 0.67 3.26; Si 5.40 1.42 2.02; F 5.99 10.59 3.14; Si 5.99 10.59 1.57"}}, {"copies": 18, "per_nm²": 13.3, "each_further_copy_eV": {"rev-vdW-DF2": 0.02, "r²SCAN+rVV10": -0.09, "optB88-vdW": 0.0, "RPBE": 0.74, "range": "0.83 eV, 391% of their mean size (0.11 eV without RPBE)", "signs": "differ, but only by RPBE's"}, "mean_of_all_copies_eV": {"rev-vdW-DF2": -1.22, "r²SCAN+rVV10": -1.26, "optB88-vdW": -1.15, "RPBE": -0.65}, "in_rev-vdW-DF2": {"copies_by_their_bonds": {"Si to 1 Mo and 1 Si": 7, "Si to 2 Mo and 2 Si": 3, "no bond to the slab": 2, "Si to 2 Mo and 1 Si": 2, "Si to 1 Si": 1, "Si to 3 Mo and 1 Si": 1, "Si to 1 Mo": 1, "Si to 3 Mo and 2 Si": 1}, "bonds_to_the_slab_Å": {"Si–Mo": "2.43 to 2.84", "Si–Si": "2.37 to 2.83"}, "to_the_nearest_other_copy_Å": "1.73 to 2.38", "contacts_of_bonding_length_between_copies": {"F–Si": 3, "Si–Si": 25}, "mean_bader_charge_e": -0.02, "work_function_eV": 6.53, "largest_move_of_a_slab_atom_Å": 0.46, "the_last_copy_is_bonded": "Si to 1 Mo and 1 Si", "the_last_copy's_wavenumbers_cm-1": "139 165 195 280 309 797", "structure_Å": "F 6.67 6.45 2.64; Si 7.96 6.18 1.55; F 8.57 1.39 3.01; Si 7.82 1.05 1.63; F 3.23 5.89 3.14; Si 3.65 6.37 1.64; F 5.16 7.75 4.14; Si 5.09 7.99 2.55; F -2.04 6.04 4.44; Si -2.11 6.34 2.87; F 2.30 0.60 2.24; Si 3.23 0.32 0.90; F 3.26 10.49 3.43; Si 3.43 9.63 2.05; F 7.95 8.91 3.20; Si 8.41 9.00 1.63; F 0.28 3.80 3.09; Si 0.14 3.34 1.55; F 1.81 9.05 2.22; Si 0.60 9.69 0.81; F 6.01 10.73 3.28; Si 5.98 10.07 1.82; F 0.87 6.54 2.85; Si -0.13 6.13 1.63; F 0.04 0.80 3.22; Si 0.13 1.03 1.63; F -0.60 9.14 3.35; Si -1.29 8.49 2.03; F 3.04 3.28 2.76; Si 4.15 3.73 1.64; F 9.49 3.69 2.48; Si 8.09 3.84 1.56; F 6.07 3.93 4.45; Si 6.15 3.59 2.89; F 4.74 0.66 3.23; Si 5.50 1.43 2.02"}}, {"copies": 19, "per_nm²": 14.0, "each_further_copy_eV": {"rev-vdW-DF2": 2.18, "r²SCAN+rVV10": 1.68, "optB88-vdW": 2.61, "RPBE": 3.06, "range": "1.38 eV, 58% of their mean size (0.93 eV without RPBE)", "signs": "agree"}, "mean_of_all_copies_eV": {"rev-vdW-DF2": -1.04, "r²SCAN+rVV10": -1.11, "optB88-vdW": -0.95, "RPBE": -0.46}, "in_rev-vdW-DF2": {"copies_by_their_bonds": {"Si to 2 Mo and 2 Si": 5, "Si to 1 Mo and 1 Si": 5, "Si to 3 Mo and 2 Si": 4, "Si to 1 Si": 3, "Si to 1 Mo": 1, "Si to 3 Mo and 3 Si": 1}, "bonds_to_the_slab_Å": {"Si–Mo": "2.37 to 3.17", "Si–Si": "2.34 to 2.89"}, "to_the_nearest_other_copy_Å": "2.25 to 2.46", "contacts_of_bonding_length_between_copies": {"Si–Si": 25, "F–Si": 1}, "mean_bader_charge_e": -0.03, "work_function_eV": 6.48, "largest_move_of_a_slab_atom_Å": 0.4, "the_last_copy_is_bonded": "Si to 1 Mo and 1 Si", "the_last_copy's_wavenumbers_cm-1": "144 166 201 300 388 829", "structure_Å": "F -2.24 5.63 3.95; Si -1.69 6.20 2.57; F 7.79 8.79 3.09; Si 8.17 8.89 1.51; F -0.96 3.69 2.49; Si -0.27 3.05 1.11; F 2.57 0.37 2.25; Si 2.99 0.61 0.72; F 7.21 -0.73 3.22; Si 7.67 0.26 2.02; F 7.53 6.31 2.24; Si 6.31 6.46 1.14; F 0.40 0.39 3.35; Si -0.14 0.80 1.88; F 3.72 5.85 3.58; Si 4.34 5.72 2.10; F 6.58 4.37 4.05; Si 6.10 4.01 2.57; F 3.86 7.95 2.31; Si 3.32 8.72 0.95; F 1.12 7.81 3.35; Si 0.48 6.94 2.14; F 0.68 10.24 2.23; Si 1.11 9.37 0.93; F 1.47 4.33 3.03; Si 1.58 5.06 1.58; F 3.17 2.74 3.00; Si 3.90 3.32 1.71; F 8.53 3.87 2.29; Si 8.60 3.80 0.64; F 5.15 1.16 3.38; Si 5.86 1.74 2.05; F 5.62 9.62 3.10; Si 5.94 10.43 1.75; F 9.66 1.99 4.10; Si 9.60 1.40 2.61; F -1.24 9.23 3.48; Si -1.64 8.47 2.12"}}], "denser_layers": "The search stopped once further copies bound over 3.5 eV more weakly than a lone one on PET-MAD. Beyond 18 in the cell further copies bind over 3.5 eV more weakly than a lone one in rev-vdW-DF2, so those rows are forced packings. A real layer may saturate well before that.", "lower_structures": ["In rev-vdW-DF2, with 17 in the cell, a start in which a copy broke up ended 0.49 eV a cell lower, so that layer is at best metastable.", "In rev-vdW-DF2, with 18 in the cell, a start in which a copy broke up ended 1.15 eV a cell lower, so that layer is at best metastable.", "In rev-vdW-DF2, with 19 in the cell, a start in which a copy broke up ended 1.15 eV a cell lower, so that layer is at best metastable."], "whether_the_methods_agree_on_further_copies": {"margin_eV": 0.05, "on_each_member's_sign": {"agree": 7, "disagree": 1}, "on_each_pair's_order": {"agree": 28, "disagree": 0}}, "run_times": ["a search for a fragment's layers with the learned potential PET-MAD (112 atoms): 2,837 s on 16 vCPUs (AMD EPYC).", "anneals by molecular dynamics, and relaxations with a learned potential, and not DFT, 8 runs (74 to 110 atoms): 85 to 138 s each on one shared H100.", "relaxations with a learned potential, and not DFT, 8 runs (74 to 110 atoms): 1 to 6 s each on one shared H100.", "rev-vdW-DF2 relaxation of a slab in our DFT code, 32 runs (72 to 110 atoms): 31 to 509 s each on 16 vCPUs (AMD EPYC).", "rev-vdW-DF2 single point on a slab in our DFT code, with a search for lower electronic states, 10 runs (72 to 110 atoms): 15 to 534 s each on 16 vCPUs (AMD EPYC).", "r²SCAN+rVV10 single point on a slab in our DFT code, with a search for lower electronic states, 9 runs (72 to 110 atoms): 108 to 333 s each on 16 vCPUs (AMD EPYC).", "optB88-vdW single point on a slab in our DFT code, with a search for lower electronic states, 9 runs (72 to 110 atoms): 43 to 97 s each on 16 vCPUs (AMD EPYC).", "RPBE single point on a slab in our DFT code, with a search for lower electronic states, 9 runs (72 to 110 atoms): 35 to 99 s each on 16 vCPUs (AMD EPYC).", "rev-vdW-DF2 force constants of an adsorbate by finite differences in our DFT code, 8 runs (74 to 110 atoms): 209 to 409 s each on 16 vCPUs (AMD EPYC)."]}